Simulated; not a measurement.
{"formula": "La2NiGeO6", "space_group": "C2/m", "property": "altermagnetism and spin splitting", "method": {"name": "r²SCAN+U (U = 2.4 eV on Ni)", "program": "dft", "known_error": "Its classing of a given order agreed with a second analysis for all 137 antiferromagnets in our tests, so it is as sure as the calculated order and structure."}, "notes": ["The remaining notes are on the crystal's structure and ground state.", "In our tests on oxides of divalent Mn or Ni, the gap in r²SCAN with a U was mostly too narrow, by up to 1.8 eV.", "r²SCAN+U can choose the wrong magnetic order, or give one to a crystal that really has none."], "values": {"is_altermagnet": false, "largest_spin_moment_within_a_sphere_μB": 1.69}, "structure": {"cell": {"a": 9.505, "b": 5.469, "c": 5.549, "beta": 125.39}, "sites": [["La", "4i", 0.2498, 0, 0.7443], ["Ni", "2a", 0, 0, 0], ["Ge", "2d", 0, 0.5, 0.5], ["O", "4i", 0.2611, 0, 0.1871], ["O", "8j", 0.0405, 0.2583, 0.3028]], "relaxed_in": "r²SCAN+U (U = 2.4 eV on Ni)", "starting_structure": "a calculated one from the Alexandria database"}, "ground_state": {"method": "r²SCAN+U", "program": "dft", "energy_above_hull_meV_per_atom": 0, "magnetic_order": "antiferromagnetic"}, "notes_on_the_results": {"notes": ["In the calculated order, spins are opposed in 2/3 of the Ni–Ni pairs at 5.48 Å and in half at 5.51 Å. The real crystal's pattern can be another.", "It isn't an altermagnet, since a translation takes one spin's atoms to the other's, which makes the two spins' bands the same at every k-point. None of the orders that were searched is one."]}}